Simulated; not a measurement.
{"formula": "Cd3AsI2Cl", "space_group": "Pm", "property": "band gap", "method": {"name": "HSE06, without phonons or spin–orbit coupling, but for the values that name the coupling", "program": "dft", "known_error": "In our tests on 150 semiconductors to which it gave 1 to 4 eV, HSE06 missed the measured gap by 0.3 eV on average, and was up to about 1 eV too narrow in ionic ones."}, "notes": ["The change that spin–orbit coupling makes to the gap is from HSE06 made self-consistent with it."], "caution": "The crystal's structure or ground state is in some doubt; see the notes after the results.", "structure": {"cell": {"a": 6.942, "b": 4.552, "c": 7.35, "beta": 80.82}, "sites": [["Cd", "1a", 0, 0, 0], ["Cd", "1a", 0.1968, 0, 0.4756], ["Cd", "1b", 0.4735, 0.5, 0.8327], ["As", "1a", 0.3242, 0, 0.7813], ["I", "1a", 0.8236, 0, 0.3688], ["I", "1b", 0.3641, 0.5, 0.2566], ["Cl", "1b", 0.8396, 0.5, 0.8719]], "relaxed_in": "r²SCAN+rVV10", "starting_structure": "a calculated one, made by putting other elements into a structure from the Materials Project or the Crystallography Open Database and relaxing it with the learned potential PET-OMat"}, "values": {"band_gap_eV": 1.72, "gap_type": "direct", "valence_top_at": "Γ", "conduction_bottom_at": "Γ", "least_direct_gap_eV": 1.72, "band_gap_with_spin_orbit_eV": 1.68, "least_direct_gap_with_spin_orbit_eV": 1.68}, "ground_state": {"method": "r²SCAN+rVV10", "program": "dft", "energy_above_hull_meV_per_atom": 38, "band_gap_eV": 1.26, "band_gap_with_spin_orbit_eV": 1.22, "magnetic_order": "none"}, "notes_on_the_results": {"notes": ["The remaining notes are on the crystal's structure and ground state.", "The crystal's relaxation moved far from the starting structure."]}, "run_times": {"this_property": ["HSE06 single point with band energies (7 atoms, 72 k-points, bands at 2 k-points): 44 s on 16 vCPUs (Intel Xeon).", "HSE06 single point (7 atoms, 18 k-points): 9 s on 16 vCPUs (Intel Xeon).", "HSE06+SOC single point (7 atoms, 18 k-points): 1.7 min on 16 vCPUs (Intel Xeon).", "Together these used 41 vCPU-minutes."]}}